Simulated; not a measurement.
{"formula": "Tm2ZnS4", "space_group": "Pnma", "property": "dielectric response", "method": {"name": "r²SCAN perturbation theory, at 0 K", "program": "our DFT code", "known_error": "In our tests against measurements, in r²SCAN, electronic permittivities of main-group and closed-shell compounds were typically 4% too high (65 crystals), and static ones under 20 were 4% off (85, mostly measured at room temperature), but no tested crystal had 4f in the core without being an oxide."}, "notes": ["The indices and the reflectance, at normal incidence, hold well below the gap and above the vibrations, and the polarisability is by Clausius and Mossotti's relation. A single permittivity is a mean over directions, and the single index and the reflectance follow from the mean electronic permittivity. The principal indices are listed lowest first, and the birefringence is their spread.", "Tensors have x along a and y in the plane of a and b, and a Born tensor is that of the atom at its site's listed position, with a row for each direction of the field. An element's sites are numbered in the structure's order.", "The listed frequencies are harmonic, at Γ and transverse, with each degenerate set given once. Stability away from Γ wasn't calculated.", "The remaining notes are on the crystal's structure and ground state.", "Tm is calculated as trivalent, with its 4f electrons held in the core, so their moment and levels are left out. Its PAW file is pslibrary's, regenerated with an added f projector that was set by agreement with VASP.", "Tm's empty 4f level may really lie below the conduction band, and narrow the gap.", "The gap in r²SCAN is usually too narrow, unless a real 4f level lies inside it."], "caution": "The crystal's structure or ground state is in some doubt; see the notes after the results.", "values": {"static_permittivity": 13.1, "electronic_permittivity": 5.49, "ionic_permittivity": 7.61, "refractive_index": 2.34, "principal_refractive_indices": [2.333, 2.345, 2.351], "birefringence": 0.018, "reflectance_below_the_gap": 0.161, "electronic_polarisability_Å3_per_formula_unit": 23.1, "static_permittivity_tensor": [[13.3, 0, 0], [0, 14.1, 0], [0, 0, 11.8]], "electronic_permittivity_tensor": [[5.44, 0, 0], [0, 5.5, 0], [0, 0, 5.53]], "born_charges_e": [{"site": "Tm1", "mean": 3.71, "tensor": [[3.55, -0.6, 0.19], [-0.55, 4.1, -0.49], [0.21, -0.4, 3.47]]}, {"site": "Tm2", "mean": 4.14, "tensor": [[4.51, 0, 0.18], [0, 4.13, 0], [0.1, 0, 3.77]]}, {"site": "Zn", "mean": 1.88, "tensor": [[1.63, 0, 0], [0, 1.71, 0], [0, 0, 2.29]]}, {"site": "S1", "mean": -2.44, "tensor": [[-2.78, 0, 0.72], [0, -2.22, 0], [0.72, 0, -2.33]]}, {"site": "S2", "mean": -2.37, "tensor": [[-2.25, 0, -0.04], [0, -2.19, 0], [-0.05, 0, -2.67]]}, {"site": "S3", "mean": -2.45, "tensor": [[-2.33, 0.18, -0.3], [0.15, -2.77, 0.61], [-0.32, 0.65, -2.26]]}], "infrared_active_frequencies_cm-1": [52, 55, 66, 71, 75, 79, 84, 88, 89, 98, 111, 142, 144, 153, 163, 178, 195, 201, 204, 222, 225, 226, 226, 232, 233, 237, 242, 250, 278, 311, 316, 329, 340, 350, 351], "permittivity_that_each_adds": [0.0, 0.09, 0.01, 0.12, 0.05, 0.21, 0.1, 0.01, 0.03, 0.05, 0.25, 0.32, 0.28, 0.23, 0.16, 0.03, 0.72, 1.31, 1.61, 0.73, 0.39, 0.11, 0.01, 0.01, 0.0, 0.01, 0.09, 0.0, 0.28, 0.2, 0.09, 0.04, 0.02, 0.06, 0.01], "other_optical_frequencies_cm-1": [41, 49, 57, 59, 65, 76, 77, 79, 79, 100, 101, 105, 121, 125, 142, 145, 148, 192, 197, 207, 208, 210, 220, 221, 222, 222, 222, 226, 231, 238, 238, 244, 251, 256, 260, 272, 272, 292, 293, 295, 297, 304, 329, 334, 364, 374], "highest_polar_longitudinal_frequency_cm-1": 372}, "structure": {"cell": {"a": 13.311, "b": 7.748, "c": 6.253}, "sites": [["Tm", "4a", 0, 0, 0], ["Tm", "4c", 0.2345, 0.25, 0.4962], ["Zn", "4c", 0.4084, 0.25, 0.912], ["S", "4c", 0.0707, 0.25, 0.7442], ["S", "4c", 0.4099, 0.25, 0.2761], ["S", "8d", 0.1681, 0.5121, 0.2436]], "relaxed_in": "r²SCAN", "starting_structure": "a measured one from the Crystallography Open Database"}, "ground_state": {"method": "r²SCAN", "program": "our DFT code", "energy_above_hull_meV_per_atom": 10, "magnetic_order_without_4f_moments": "none"}, "notes_on_the_results": {"notes": ["Of the 7.61 that the ions add to the mean permittivity, 1.61 comes from the vibration at 204 cm⁻¹ (kinetic energy 68% S, 17% Zn and 15% Tm), 1.31 from that at 201 cm⁻¹ (77% S and 19% Tm) and 0.73 from that at 222 cm⁻¹ (73% S and 21% Zn). The lowest vibration that adds 0.1 or more is at 71 cm⁻¹ (88% Tm), and adds 0.12. The polar vibrations' mean frequency, weighted by what each adds and taken over inverse squares, is 163 cm⁻¹. That leaves out those under 66 cm⁻¹, which together add only 0.10.", "The lowest optical vibration's kinetic energy is 79% Tm and 17% S, and the highest one's 93% S.", "The structure's symmetry forbids piezoelectricity.", "The remaining notes are on the crystal's structure and ground state.", "Learned potentials relaxed some other structures of this formula and put them higher, and DFT didn't calculate them, so one may still be lower."]}, "run_times": {"this_property": ["Our DFT code, r²SCAN DFPT Γ-point phonons, permittivity and Born charges with their ground state (28 atoms, 24 k-points, 192-point k-mesh for the field's response in a reduced basis): 22 min on 16 vCPUs (AMD EPYC)."]}}